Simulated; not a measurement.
{"material": "Cmcm Pd₃S(001) on Fm-3m CoSi₂(110)", "family": "joints between two conductors", "design": {"substrate": "CoSi2", "film": "Pd3S", "fit": 1}, "method": "One abrupt interface between two stoichiometric slabs in vacuum, at 0 K, with the film strained to the substrate. Indices are on the axes of each space group's standard setting. Each crystal was relaxed beforehand in r²SCAN+rVV10 in VASP. The learned potential PET-MAD ranked its faces and endings, and with D3 chose the arrangement, and but for magnetic metals and some other magnets set the film's thinning and inner displacements and each slab's far face, which DFT holds as they are. r²SCAN+rVV10 in our DFT code (PAW, 480 eV, dipole correction) relaxed up to 6 Å on each side of the interface, and the same atoms of each slab alone, for up to three pairs of endings. The values are those of the pair with the highest work of separation less the cost of its two cuts, which is the potential's less what the bare slabs gain in DFT. That pair's bare film is then compared, by its shape, with a table, made once beforehand, of the substrates that this library's calculations relaxed for the same cut of its face. Here the most like of them lies clearly above the lowest in a cell that tiles this one, of those with no more paired anions. So the film is also started from that lowest slab, strained to fit, and relaxed and run in the same way as the search's. It ends 0.08 J/m² lower, so the work of separation, the film's bare levels and the contact potential are that film's.", "check_against_measurements": {"summary": "The works were compared with published values for 30 pairs. The 6 pairs of solid elements, whose values rest on estimated surface energies, were 0.27 J/m² off (root mean square), but the 24 of a metal on a carbide, nitride or boride, mostly measured as liquid drops and then raised by 28% (the median by which the solid metals' calculated surface energies exceed their liquids' measured surface tensions), were 1.3 J/m² too high on average, and their differences hardly beat predicting none (1.15 against 1.26 J/m²). The work functions of 41 faces, nearly all of elements, were 0.31 eV off, and 0.11 eV too low on average. Works between other compounds, and the distance, are unchecked. About a fifth of the library was added after this comparison: most of its magnets, ordered alloys and semimetals, every crystal of over 24 atoms, and those with Pr, Nd or a noble gas.", "properties": {"work of separation": {"bar": "missed, with an error in a change of 1.18 J/m², against a bar of 0.45 and 1.44 for predicting no change", "least_change_taken_as_resolved": "1.45 J/m²"}, "contact potential": {"bar": "missed, with an error in a change of 0.41 eV, against a bar of 0.30 and 0.82 for predicting no change", "least_change_taken_as_resolved": "0.45 eV"}}}, "warnings": ["Nothing tests how far the two crystals would react in time, or whether this interface could be grown. Other faces, endings or oxygen contents can give very different values."], "caution": "Some of these results are doubtful; see the notes after them.", "substrate": {"formula": "CoSi2", "space_group": "Fm-3m", "lattice_lengths_A": [5.308, 5.308, 5.308], "face": "(110)", "cells_in_the_ending": 1, "outer_planes_before_relaxing": "CoSi₂, CoSi₂ at 1.9 Å", "on_the_relaxed_bare_face": "each element's outermost atom lies at a depth of 0.0 Å for Co and 0.1 Å for Si", "bare_work_function_eV": 5.02}, "film": {"formula": "Pd3S", "space_group": "Cmcm", "lattice_lengths_A": [7.367, 5.358, 6.299], "face": "(001)", "cells_in_the_ending": 1, "outer_planes_before_relaxing": "Pd, Pd₂S at 1.6 Å", "on_the_relaxed_bare_face": "each element's outermost atom lies at a depth of 0.0 Å for S and 0.5 Å for Pd", "note": "The lattice lengths are the unstrained crystal's, and the bare levels the strained film's.", "bare_work_function_eV": 5.25}, "fit": "2 cells of Pd₃S(001) on 2 of CoSi₂(110), with [010] along [001], in 39.8 Å² and 74 atoms; the film is strained by +1.9% and −0.9% in the plane and −0.8% along its normal", "values": {"work_of_separation_J_per_m2": 2.96, "shortest_distance_across_A": 2.34, "contact_potential_eV": 0.24}, "standard_errors": {}, "definitions": {"work_of_separation_J_per_m2": "The energy to part the interface into two relaxed slabs, with the film still strained.", "shortest_distance_across_A": "The shortest distance between an atom of the substrate and one of the film.", "contact_potential_eV": "The film's work function less the substrate's, on the bare faces that join."}, "search": ["the learned potential PET-MAD, with D3's dispersion, relaxed 32 placings of 2 pairs of endings, and has a work of separation of 2.90 J/m² for this one, against its own bare slabs", "CoSi₂ ends, before relaxing and in one cell of its face, in CoSi₂, CoSi₂ at 1.9 Å", "Pd₃S ends, before relaxing and in one cell of its face, in Pd, Pd₂S at 1.6 Å"], "other_endings": ["with Pd₃S ending in Pd₂S, Pd at 1.6 Å, the search's own cells rank 0.51 J/m² behind in the same DFT, and that pair was taken no further"], "bonding": "shortest distance across 2.34 Å (Pd–Si, the film's atom first); contacts within 1.17 times their covalent radii and 0.7 Å of both atoms' shortest: Pd–Si 30.1 per nm² at 2.34–2.86 Å, Pd–Co 15.1 per nm² at 2.54–2.82 Å", "structure": {"cell_A": [[0.0, 5.308, 0.0], [-7.507, 0.0, 0.0], [0.0, 0.0, 38.4]], "symbols": "Co Si Si Co Si Si Co Si Si Co Si Si Co Si Si Co Si Si Co Si Si Co Si Si Co Si Si Co Si Si Co Si Si Co Si Si Co Si Si Co Si Si Pd Pd S Pd Pd Pd S Pd Pd Pd S Pd Pd Pd S Pd Pd Pd S Pd Pd Pd S Pd Pd Pd S Pd Pd Pd S Pd", "substrate_atoms": 42, "positions_from_the_learned_potential_A": [[-3.76, 0.0, 7.31], [-1.88, 1.28, 7.38], [-1.88, 4.03, 7.38], [-1.88, 2.66, 9.18], [-3.75, 3.99, 9.15], [-3.75, 1.32, 9.15], [-3.76, 0.0, 11.02], [-1.88, 1.33, 11.05], [-1.88, 3.99, 11.06], [-1.88, 2.65, 12.91], [-3.75, 3.98, 12.91], [-3.75, 1.33, 12.91], [-3.75, 0.0, 14.8], [-1.88, 1.32, 14.77], [-1.88, 3.99, 14.76], [-1.88, 2.65, 16.65], [-3.75, 4.03, 16.68], [-3.74, 1.29, 16.7], [-3.76, 0.03, 18.69], [-1.88, 1.39, 18.56], [-1.88, 3.93, 18.47], [-0.0, 0.0, 7.31], [-5.63, 1.28, 7.38], [-5.63, 4.03, 7.38], [-5.63, 2.66, 9.18], [-0.0, 3.99, 9.15], [-7.51, 1.32, 9.15], [-0.0, 0.0, 11.02], [-5.63, 1.33, 11.05], [-5.63, 3.99, 11.06], [-5.63, 2.65, 12.91], [0.0, 3.98, 12.91], [0.0, 1.33, 12.91], [-0.0, 5.3, 14.75], [-5.63, 1.31, 14.76], [-5.63, 4.0, 14.75], [-5.6, 2.66, 16.6], [-7.5, 4.01, 16.63], [-7.5, 1.32, 16.62], [-7.47, 0.04, 18.48], [-5.62, 1.37, 18.5], [-5.64, 3.94, 18.44], [-3.77, 0.86, 30.78], [-6.67, 0.86, 30.78], [-5.22, 4.4, 31.09], [-1.47, 0.16, 29.41], [-6.69, 4.71, 27.87], [-3.76, 4.71, 27.86], [-5.22, 1.18, 27.83], [-1.47, 0.22, 26.3], [-3.79, 0.98, 24.62], [-6.65, 0.98, 24.92], [-5.27, 4.52, 24.74], [-1.06, 0.12, 23.19], [-5.88, 4.97, 20.55], [-3.57, 4.68, 22.13], [-4.29, 1.44, 21.73], [-1.55, 5.12, 20.45], [-0.02, 3.51, 30.78], [-2.92, 3.51, 30.78], [-1.47, 1.74, 31.09], [-5.22, 2.82, 29.41], [-2.94, 2.06, 27.87], [-0.0, 2.06, 27.86], [-1.47, 3.83, 27.83], [-5.22, 2.87, 26.3], [-0.06, 3.56, 24.97], [-2.96, 3.64, 24.68], [-1.54, 1.81, 24.64], [-5.38, 2.89, 23.14], [-2.1, 2.4, 21.95], [-7.48, 2.4, 19.9], [-0.04, 3.75, 21.95], [-3.85, 2.79, 19.84]], "relaxed_positions_A": [[-3.76, 0.0, 7.31], [-1.88, 1.28, 7.38], [-1.88, 4.03, 7.38], [-1.88, 2.66, 9.18], [-3.75, 3.99, 9.15], [-3.75, 1.32, 9.15], [-3.76, 0.0, 11.02], [-1.88, 1.33, 11.05], [-1.88, 3.99, 11.06], [-1.88, 2.65, 12.91], [-3.75, 3.98, 12.91], [-3.75, 1.33, 12.91], [-3.75, -0.0, 14.8], [-1.88, 1.33, 14.79], [-1.88, 3.98, 14.78], [-1.89, 2.65, 16.68], [-3.76, 4.03, 16.68], [-3.76, 1.29, 16.7], [-3.75, 0.02, 18.7], [-1.89, 1.36, 18.56], [-1.9, 3.95, 18.48], [-0.0, 0.0, 7.31], [-5.63, 1.28, 7.38], [-5.63, 4.03, 7.38], [-5.63, 2.66, 9.18], [-0.0, 3.99, 9.15], [-7.51, 1.32, 9.15], [-0.0, 0.0, 11.02], [-5.63, 1.33, 11.05], [-5.63, 3.99, 11.06], [-5.63, 2.65, 12.91], [0.0, 3.98, 12.91], [0.0, 1.33, 12.91], [-0.01, 5.31, 14.76], [-5.63, 1.32, 14.77], [-5.63, 3.99, 14.77], [-5.62, 2.66, 16.64], [-7.51, 4.01, 16.64], [-7.51, 1.31, 16.62], [-7.48, 0.03, 18.52], [-5.64, 1.39, 18.52], [-5.65, 3.95, 18.47], [-3.73, 0.78, 30.86], [-6.62, 0.79, 30.86], [-5.18, 4.32, 31.17], [-1.42, 0.09, 29.5], [-6.64, 4.64, 27.95], [-3.71, 4.64, 27.94], [-5.17, 1.1, 27.91], [-1.43, 0.14, 26.38], [-3.73, 0.97, 24.66], [-6.64, 0.97, 24.93], [-5.22, 4.5, 24.86], [-1.08, 0.11, 23.23], [-5.8, 5.2, 20.49], [-3.6, 4.68, 22.19], [-4.25, 1.49, 21.81], [-1.57, 5.13, 20.48], [0.03, 3.44, 30.86], [-2.87, 3.44, 30.86], [-1.42, 1.67, 31.17], [-5.18, 2.74, 29.5], [-2.89, 1.98, 27.95], [0.04, 1.98, 27.94], [-1.42, 3.76, 27.91], [-5.18, 2.8, 26.38], [0.03, 3.59, 24.95], [-2.92, 3.63, 24.76], [-1.47, 1.79, 24.76], [-5.34, 2.87, 23.24], [-2.08, 2.4, 21.98], [-7.58, 2.43, 19.89], [-0.06, 3.75, 21.97], [-3.91, 2.87, 19.91]], "largest_force_eV_per_A": 0.052}, "notes_on_the_results": {"warnings": ["The joined cell has rearranged, moving an atom of Pd in Pd₃S by 1.9 Å, and another search could end elsewhere.", "The crystals have begun to react or mix, and the values include that. These atoms have lost at least half of their shortest bonds to their own crystal, and are bonded to the other: 1 Pd of Pd₃S (from S to Si).", "Alone, the slab of Pd₃S has rearranged, moving an atom of Pd by 2.1 Å. Its bare levels are that slab's, and the work is measured against it.", "In the joined cell, through much of the slab of Pd₃S, some distances between neighbours have changed by about 0.5 Å beyond any strain, so it may no longer have the structure that is named.", "The joined cell is the search's own, and wasn't started again from the lower bare film, so it may not be the lowest. A lower one would have a higher work, and could have another line-up and dipole.", "The comparison with measurements had each search's own bare slabs and joined cell, so it doesn't test a work that is found this way."]}, "run_times": ["structure search with the learned potential PET-MAD and D3 (74 atoms): 207 s on 16 vCPUs (AMD EPYC).", "r²SCAN+rVV10 relaxation of a slab in our DFT code, 5 runs (32 to 74 atoms): 29 to 217 s each on 16 vCPUs (AMD EPYC, Intel Xeon).", "r²SCAN+rVV10 single point of a slab in our DFT code, 5 runs (32 to 74 atoms): 20 to 126 s each on 16 vCPUs (AMD EPYC, Intel Xeon).", "r²SCAN+rVV10 relaxation of the film that starts from the table's slab in our DFT code (32 atoms): 243 s on 16 vCPUs (Intel Xeon).", "r²SCAN+rVV10 single point of the film that starts from the table's slab in our DFT code (32 atoms): 50 s on 16 vCPUs (Intel Xeon)."]}